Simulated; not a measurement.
{"material": "amorphous Si₅₃Al₂₉Ca₁₃Ti₅ oxide", "family": "silicate glasses and oxynitrides", "design": {"base": "Si", "second": "Al", "second_percent": 29, "third": "Ti", "third_percent": 5, "fourth": "Ca", "fourth_percent": 13, "nitrogen": 0}, "nominal_atomic_percent": {"Al": 10.64, "Ca": 4.77, "O": 63.3, "Si": 19.45, "Ti": 1.83}, "method": "One cell of this glass, which learned potentials quenched from the melt and DFT then relaxed. One cell's values scatter about the glass's. Springs kept the hot anions from pairing. So fast a quench leaves more disorder than a real glass has, and the composition may really crystallise or unmix. VASP then calculated the cells in r²SCAN+rVV10 at one k-point, without spin. A cell counts as relaxed if no force is over 0.15 eV/Å. A learned potential proposes how the ions follow a strain or a field, and directions in which it slides are pinned. That can leave one cell's modulus a fifth too high. The moduli are Voigt's averages, an upper bound. Neighbours are counted within 1.32 times the cation's usual distance to its three nearest anions, and their means are over the cations. The mean bond length averages each kind of bond's median. The formation energy is from the elements' crystals and molecules, whose runs had their own cutoff and k-meshes, with no correction. The electrons' responses are plain r²SCAN's. The spectrum is of independent electrons on a finer mesh, with the empty bands raised by HSE06's shift. Tauc's line is fitted where α is 30,000 to 200,000 per cm, and no gap is given where it ends well below the cells' lowest transitions. The index is at 633 nm, from ε∞ in a finite field, with that spectrum's dispersion.", "check_against_measurements": {"summary": "Against measurements on dense films and bulk glasses of oxides and oxynitrides, this method's mean error, and its root-mean-square error in a change, were: density 1% low and 5% (45 cases); Young's modulus 18% low and 21% (29 cases); index 1% high and 3% (34 cases); dielectric constant κ 3% low and 37% (76 cases); Tauc gap 13% low and 23% (31 cases, and 1 with no value). Over amorphous materials of all sorts, they were 1% high and 2% for 50 bond lengths, and 1% high and 13% for 53 coordination numbers. No formation energy or thermal conductivity was compared.", "properties": {"density": {"bar": "met", "least_change_taken_as_resolved": "12%"}, "Young's modulus": {"bar": "missed, with an error in a change of 21% (23% among films), against a bar of 11% and 64% for predicting no change", "least_change_taken_as_resolved": "26%"}, "refractive index": {"bar": "missed, with an error in a change of 4.1% among films, against a bar of 3.5% and 19% for predicting no change", "least_change_taken_as_resolved": "7%"}, "dielectric constant κ": {"bar": "missed, with an error in a change of 37% (45% among films), against a bar of 15% and 90% for predicting no change", "least_change_taken_as_resolved": "45%"}, "Tauc gap": {"bar": "missed, with an error in a change of 23%, against a bar of 9% and 39% for predicting no change", "least_change_taken_as_resolved": "26%"}, "mean bond length": {"bar": "missed, with an error in a change of 2.7% among films, against a bar of 2% and 22% for predicting no change", "least_change_taken_as_resolved": "4%"}, "mean coordination number": {"bar": "missed, with an error in a change of 13% (15% among films), against a bar of 10% and 69% for predicting no change", "least_change_taken_as_resolved": "17%"}}}, "atoms_in_the_cell": {"Al": 10, "Ca": 4, "O": 61, "Si": 19, "Ti": 2}, "density_g_per_cm3": 2.595, "youngs_modulus_gpa": 65.125, "mean_coordination": 4.314, "mean_bond_length_angstrom": 1.821, "formation_energy_ev_per_atom": -3.111, "bulk_modulus_gpa": 39.05, "shear_modulus_gpa": 26.646, "failures": [], "structure_from_the_learned_potential": {"cubic_cell_side_angstrom": 10.934, "positions_angstrom": {"Al": [[4.507, 7.603, 6.414], [7.832, 6.512, 0.184], [8.292, 6.169, 8.077], [10.836, 0.372, 8.139], [4.125, 0.5, 3.941], [8.493, 9.932, 4.432], [5.475, 6.951, 9.462], [0.777, 4.739, 4.256], [8.226, 1.52, 5.692], [10.319, 0.659, 2.962]], "Ca": [[3.781, 5.416, 3.632], [7.027, 7.256, 4.524], [2.641, 0.19, 6.677], [6.552, 10.532, 1.992]], "O": [[0.311, 2.037, 3.431], [9.383, 7.434, 7.801], [9.151, 3.135, 10.741], [8.007, 8.187, 0.746], [4.556, 7.482, 3.159], [5.541, 1.412, 3.374], [7.258, 0.124, 6.196], [2.641, 1.802, 2.117], [9.931, 10.029, 7.447], [4.626, 10.736, 5.487], [0.675, 2.571, 0.468], [7.195, 6.476, 9.469], [9.237, 2.296, 6.976], [7.133, 2.197, 9.094], [10.131, 1.301, 9.498], [4.972, 8.837, 0.934], [10.843, 5.165, 2.848], [8.371, 4.276, 2.527], [4.574, 3.124, 5.084], [7.292, 5.93, 6.622], [5.038, 6.112, 5.45], [10.849, 3.822, 5.448], [2.798, 1.413, 10.504], [3.46, 9.895, 9.952], [7.23, 2.728, 4.974], [9.15, 0.628, 4.404], [2.887, 8.076, 6.291], [4.959, 6.534, 7.809], [6.645, 5.526, 1.037], [9.653, 0.973, 1.342], [1.394, 6.139, 7.419], [8.805, 4.573, 8.468], [6.734, 9.682, 4.154], [0.356, 8.191, 6.125], [4.373, 6.027, 10.442], [4.787, 3.425, 9.907], [2.638, 1.191, 4.542], [10.705, 8.339, 1.408], [1.467, 10.791, 8.719], [2.177, 3.78, 3.762], [1.673, 6.189, 4.812], [0.59, 1.354, 6.764], [1.227, 10.327, 0.382], [8.813, 9.614, 2.727], [5.459, 3.998, 7.255], [8.823, 8.61, 5.488], [0.472, 3.654, 7.95], [3.964, 1.743, 7.416], [6.622, 2.778, 0.951], [0.587, 10.301, 2.937], [4.198, 10.164, 2.812], [5.876, 8.638, 6.295], [3.003, 3.925, 0.709], [2.847, 4.079, 6.734], [8.87, 6.941, 2.896], [5.614, 8.673, 9.402], [2.384, 8.504, 1.904], [2.477, 4.631, 9.271], [5.686, 0.187, 10.761], [5.842, 4.059, 3.087], [9.384, 5.856, 0.633]], "Si": [[6.912, 4.159, 1.806], [4.176, 3.107, 6.698], [3.973, 8.663, 2.263], [2.258, 2.465, 0.694], [5.764, 5.481, 6.79], [5.87, 2.794, 4.16], [10.817, 2.813, 6.663], [3.706, 4.585, 10.308], [9.843, 8.57, 6.783], [4.963, 9.665, 10.452], [1.88, 2.202, 3.518], [9.157, 8.267, 1.883], [10.159, 1.915, 0.151], [1.008, 9.372, 1.706], [2.198, 10.857, 10.145], [1.78, 4.63, 7.84], [6.086, 10.099, 5.63], [1.558, 7.13, 6.131], [9.452, 5.477, 2.193]], "Ti": [[8.808, 2.917, 8.961], [5.896, 2.091, 10.349]]}}, "structure_relaxed_by_dft": {"cubic_cell_side_angstrom": 10.92, "positions_angstrom": {"Al": [[4.499, 7.577, 6.391], [7.814, 6.502, 0.179], [8.275, 6.167, 8.066], [10.822, 0.385, 8.123], [4.118, 0.499, 3.94], [8.48, 9.915, 4.424], [5.462, 6.951, 9.441], [0.779, 4.738, 4.248], [8.218, 1.514, 5.697], [10.3, 0.651, 2.964]], "Ca": [[3.78, 5.402, 3.602], [7.019, 7.229, 4.509], [2.639, 0.172, 6.669], [6.544, 10.562, 1.996]], "O": [[0.303, 2.032, 3.432], [9.366, 7.435, 7.802], [9.129, 3.131, 10.733], [7.995, 8.173, 0.74], [4.554, 7.474, 3.166], [5.54, 1.405, 3.375], [7.245, 0.121, 6.194], [2.639, 1.795, 2.12], [9.909, 10.035, 7.429], [4.616, 10.718, 5.48], [0.677, 2.578, 0.472], [7.176, 6.463, 9.453], [9.23, 2.284, 6.977], [7.122, 2.181, 9.076], [10.124, 1.307, 9.49], [4.982, 8.827, 0.933], [10.84, 5.154, 2.833], [8.366, 4.261, 2.521], [4.566, 3.106, 5.086], [7.282, 5.917, 6.613], [5.031, 6.088, 5.434], [10.83, 3.84, 5.45], [2.803, 1.426, 10.483], [3.464, 9.888, 9.943], [7.229, 2.73, 4.979], [9.138, 0.624, 4.408], [2.885, 8.072, 6.277], [4.946, 6.518, 7.793], [6.632, 5.51, 1.032], [9.636, 0.972, 1.345], [1.391, 6.133, 7.408], [8.793, 4.571, 8.451], [6.723, 9.669, 4.147], [0.348, 8.189, 6.118], [4.361, 6.049, 10.441], [4.801, 3.455, 9.902], [2.632, 1.187, 4.546], [10.694, 8.336, 1.388], [1.464, 10.789, 8.706], [2.176, 3.773, 3.766], [1.665, 6.187, 4.803], [0.596, 1.359, 6.748], [1.23, 10.334, 0.384], [8.81, 9.609, 2.724], [5.449, 3.979, 7.254], [8.805, 8.593, 5.481], [0.467, 3.648, 7.951], [3.962, 1.723, 7.429], [6.621, 2.756, 0.951], [0.587, 10.285, 2.935], [4.19, 10.157, 2.805], [5.869, 8.611, 6.279], [3.008, 3.932, 0.724], [2.834, 4.058, 6.731], [8.867, 6.93, 2.882], [5.618, 8.672, 9.372], [2.388, 8.493, 1.888], [2.48, 4.627, 9.267], [5.689, 0.192, 10.747], [5.836, 4.049, 3.089], [9.363, 5.833, 0.617]], "Si": [[6.903, 4.142, 1.804], [4.164, 3.088, 6.7], [3.977, 8.653, 2.257], [2.263, 2.469, 0.698], [5.754, 5.459, 6.78], [5.866, 2.787, 4.165], [10.803, 2.817, 6.655], [3.703, 4.599, 10.308], [9.821, 8.568, 6.778], [4.971, 9.655, 10.435], [1.873, 2.195, 3.522], [9.149, 8.263, 1.872], [10.151, 1.915, 0.155], [1.013, 9.363, 1.695], [2.203, 10.853, 10.129], [1.776, 4.626, 7.84], [6.075, 10.078, 5.628], [1.553, 7.129, 6.123], [9.445, 5.463, 2.18]], "Ti": [[8.793, 2.92, 8.953], [5.883, 2.093, 10.329]]}}, "run_times": ["melt and quench on the learned potential PET-MAD-S 1.6 (with VASP's single points, to correct its pressure), 6 runs (96 to 101 atoms): 7,523 to 9,959 s each on 4 vCPUs (AMD EPYC).", "r²SCAN+rVV10 relaxation in VASP, 6 runs (96 to 101 atoms): 307 to 896 s each on 16 vCPUs (AMD EPYC).", "r²SCAN response to a field in VASP, 4 runs (98 to 101 atoms): 1,435 to 2,311 s each on 16 vCPUs (AMD EPYC).", "r²SCAN+rVV10 force constants in VASP, 4 runs (98 to 101 atoms): 523 to 1,004 s each on 16 vCPUs (AMD EPYC, Intel Xeon).", "r²SCAN+rVV10 elastic constants in VASP, 6 runs (96 to 101 atoms): 723 to 2,056 s each on 16 vCPUs (AMD EPYC, Intel Xeon).", "HSE06 levels in VASP, 4 runs (98 to 101 atoms): 125 to 209 s each on 16 vCPUs (AMD EPYC, Intel Xeon).", "r²SCAN optical spectrum in VASP, 4 runs (98 to 101 atoms): 570 to 869 s each on 16 vCPUs (AMD EPYC, Intel Xeon).", "r²SCAN response to a field in VASP (again, by damped steps, as the Born charges had missed their sum rule), 2 runs (98 atoms): 1,581 to 3,052 s each on 16 vCPUs (AMD EPYC)."]}